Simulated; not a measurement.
{"formula": "Ba3Fe2IrO9", "space_group": "P6_3mc", "property": "Bader charges", "method": {"name": "r²SCAN+U (U = 2.5 eV on Fe), with Bader's analysis of the density", "program": "our DFT code", "known_error": "In our tests on over 100 crystals, our DFT code's and VASP's mean charges of an element differed by 0.01 e in the median, and by about 0.3 e at most, in perchlorates, where our DFT code's match a calculation with all the electrons."}, "notes": ["Sites are numbered by element in the order of the structure's list, and are given only where an element's atoms differ by 0.05 e or more.", "A Bader charge is not an oxidation state: in a salt it's usually smaller, and in an alloy it also counts how the atoms share the space.", "Our own script averages the atoms' charges, and gives any maximum of the density on a bond between two like atoms of a non-metal or metalloid to those atoms.", "The values leave out spin–orbit coupling.", "The remaining notes are on the crystal's structure and ground state.", "The magnetic orders were compared without spin–orbit coupling, which is strong on Ir, and can change which is lowest.", "r²SCAN+U can choose the wrong magnetic order, or give one to a crystal that really has none."], "caution": "The crystal's structure or ground state is in some doubt; see the notes after the results.", "values": {"mean_charges_e": {"Ba": 1.61, "Fe": 1.87, "Ir": 2.17, "O": -1.2}, "charges_of_unlike_sites_e": {"Fe1": 1.9, "Fe2": 1.84, "O1": -1.14, "O2": -1.3, "O3": -1.15}, "mean_basin_volumes_Å3": {"Ba": 21.7, "Fe": 7.6, "Ir": 10.3, "O": 12.5}}, "structure": {"cell": {"a": 5.755, "c": 14.17}, "sites": [["Ba", "2a", 0, 0, 0], ["Ba", "2b", "1/3", "2/3", 0.1571], ["Ba", "2b", "1/3", "2/3", 0.8401], ["Fe", "2a", 0, 0, 0.2402], ["Fe", "2b", "1/3", "2/3", 0.605], ["Ir", "2b", "1/3", "2/3", 0.4084], ["O", "6c", 0.1714, 0.8286, 0.333], ["O", "6c", 0.1654, 0.8346, 0.6691], ["O", "6c", 0.4845, 0.5155, 0.4947]], "relaxed_in": "r²SCAN+U (U = 2.5 eV on Fe)", "starting_structure": "a guess, made by putting other elements into another crystal's structure, and relaxing or resizing it with learned potentials"}, "ground_state": {"method": "r²SCAN+U", "program": "our DFT code", "energy_above_hull_meV_per_atom": 0, "magnetic_order": "ferrimagnetic"}, "notes_on_the_results": {"notes": ["The remaining notes are on the crystal's structure and ground state.", "The crystal has moments on Ir, which has no U, and in our tests on such compounds the gap in r²SCAN+U was typically a third of HSE06's."]}, "run_times": {"this_property": ["Our DFT code, r²SCAN+U single point with Bader charges (30 atoms, 147 k-points, spin-polarised): 71 s on 16 vCPUs (AMD EPYC)."]}}